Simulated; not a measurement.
{"formula": "Mg2CrTa2O8", "space_group": "P-1", "property": "magnetic ordering temperature, exchange couplings and magnons", "method": {"name": "r²SCAN linear response, with a classical Monte Carlo", "program": "The DFT code and UppASD 6.0.2"}, "notes": ["The spins are turned slightly, with all the electrons free to relax, and the energy is mapped on E = −Σ J e·e over pairs of unit vectors, so a positive J favours parallel spins.", "The magnons are from linear spin-wave theory without anisotropy.", "The response leaves out the U with which the crystal was relaxed.", "The Curie–Weiss temperature is much rougher than an ordering temperature, and can have the wrong sign where couplings compete.", "A coupling's neighbours are the number of such pairs that an atom of its first site has, on average.", "With the same couplings, quantum spins S would have mean-field and Curie–Weiss temperatures (S + 1)/S times as large as these classical ones.", "The values leave out spin–orbit coupling.", "The remaining notes are on the crystal's structure and ground state.", "In our tests on oxides, the gap in r²SCAN with a U missed measured ones by 0.5 eV on average, and was about as often too wide as too narrow.", "r²SCAN+U can choose the wrong magnetic order, or give one to a crystal that really has none."], "caution": "Some of these results are doubtful; see the notes after them.", "values": {"neel_temperature_K": 12, "mean_field_temperature_K": 143, "curie_weiss_temperature_K": -149, "model_keeps_the_order": true, "magnon_bandwidth_meV": 15, "fastest_magnon_speed_km_per_s": 5.9, "slowest_magnon_speed_km_per_s": 0.1, "mean_spins_with_what_they_induce_μB": {"Cr": 3.96}, "chief_couplings": [{"pair": "Cr–Cr", "distance_Å": 3.1, "neighbours": 1, "spins": "opposed", "J_meV": -9.0}, {"pair": "Cr–Cr", "distance_Å": 3.13, "neighbours": 1, "spins": "opposed", "J_meV": -28.5}, {"pair": "Cr–Cr", "distance_Å": 5.01, "neighbours": 1, "spins": "opposed", "J_meV": -0.21}, {"pair": "Cr–Cr", "distance_Å": 5.14, "neighbours": 2, "spins": "parallel", "J_meV": -0.46}]}, "structure": {"cell": {"a": 5.139, "b": 6.006, "c": 9.937, "alpha": 104.87, "beta": 90.91, "gamma": 91.08}, "sites": [["Mg", "2i", 0.2444, 0.3703, 0.4575], ["Mg", "2i", 0.2527, 0.9142, 0.5452], ["Cr", "2i", 0.2512, 0.1453, 0.9976], ["Ta", "2i", 0.2401, 0.7943, 0.2372], ["Ta", "2i", 0.2644, 0.5321, 0.7645], ["O", "2i", 0.0476, 0.2013, 0.6226], ["O", "2i", 0.0648, 0.4916, 0.1487], ["O", "2i", 0.0858, 0.9503, 0.1194], ["O", "2i", 0.1234, 0.6553, 0.6166], ["O", "2i", 0.379, 0.0535, 0.3841], ["O", "2i", 0.429, 0.782, 0.8795], ["O", "2i", 0.4262, 0.2915, 0.8518], ["O", "2i", 0.4494, 0.5915, 0.3738]], "relaxed_in": "r²SCAN+U (U = 1 eV on Cr)", "starting_structure": "a calculated one from the Materials Project"}, "ground_state": {"method": "r²SCAN+U", "program": "dft", "energy_above_hull_meV_per_atom": 63, "magnetic_order": "antiferromagnetic"}, "notes_on_the_results": {"notes": ["In this calculation it is an insulator.", "All of one atom's couplings add up to: Cr +36.9 meV. In such a sum each counts as positive where it favours this order. The model fades them out between 7 and 14 Å, and each sum is of the faded ones, though the chief couplings are given whole. In the model, parallel spins lie 38 meV per spin above this order, with the structure held.", "In the model this order is stable against every small turn, so no spiral, canting or other order lies lower.", "In one direction its order has next to no stiffness, since its layers or chains are hardly coupled or since couplings cancel, and a lone layer or chain of such spins never quite orders. So the Monte Carlo's figure is only an estimate: the temperature at which the order spreads across the finite sample that was simulated, or across one of its layers. Whether and where the real crystal orders would depend on its anisotropy and on quantum fluctuations, which are left out.", "The response is on a k-mesh of 80 points, with a smearing of 0.05 eV.", "For Cr, Mn, Fe and Ni, r²SCAN's couplings are usually too strong (judging by Alaei et al., arXiv:2504.15764). Classical spins order too low, which partly hides that in the temperature.", "The remaining notes are on the crystal's structure and ground state.", "The lowest calculated mixture of competing phases rests on the fitted energy of Cr, with which that metal's compounds are usually off by 0.1 eV for each of its atoms, and seldom by over 0.3. Alloys and other metal-rich compounds of Cr are left out in r²SCAN+U, and one of them might lower the mixture."]}, "run_times": {"this_property": ["r²SCAN single point (26 atoms, 60 k-points, spin-polarised, light settings): 31 s on 16 vCPUs (AMD EPYC).", "r²SCAN single point with exchange couplings (26 atoms, 80 k-points, spin-polarised): 22 min on 16 vCPUs (Intel Xeon).", "UppASD, classical Heisenberg Monte Carlo temperature scan with the model's ground state and spin waves (2 spins and 82 couplings per cell, supercells of some thousands of spins): 2.0 min on 2 vCPUs (AMD EPYC).", "UppASD, classical Heisenberg Monte Carlo temperature scan with the model's ground state and spin waves, repeated with runs 16 times as long (2 spins and 82 couplings per cell, supercells of some thousands of spins): 11 min on 4 vCPUs (Intel Xeon).", "Together these used 6.9 vCPU-hours."]}}